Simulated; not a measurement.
{"formula": "Sc6Ni5Ge", "space_group": "Cmmm", "property": "relaxed structure and formation energy", "method": {"name": "r²SCAN", "program": "dft", "known_error": "On alloys and other crystals with few anions or none in our tests, it missed measured formation enthalpies by 0.05 eV per atom and volumes by 1.5% on average. Its competing phases and elements may have used any of our builds. Put on one zero, their energies agreed within 0.13 meV per atom in nine of ten, but about one magnetic run in fifty ended in another state."}, "notes": ["The hull is built from a list of measured and predicted phases of these elements, in the same method. Most of those were relaxed by a learned potential and then loosely by DFT, which in a few left the potential's cell as it was.", "In our tests the cohesive energies of 22 transition metals missed by 0.4 eV per atom on average, and a compound carries its elements' errors in proportion.", "The states at the Fermi level are averaged over about 0.1 eV.", "A label such as Sc1 counts that element's sites, in the structure's order.", "The formation energy is relative to hcp Sc (ferromagnetic in r²SCAN, unlike the real metal; the moments lower that metal by about 40 meV per Sc atom), ferromagnetic fcc Ni and diamond Ge.", "This is the lowest state found from 11 collinear starts."], "structure": {"cell": {"a": 4.493, "b": 13.493, "c": 6.374}, "sites": [["Sc", "4k", 0, 0, 0.2406], ["Sc", "8n", 0, 0.3296, 0.2456], ["Ni", "2b", 0.5, 0, 0], ["Ni", "4i", 0, 0.1643, 0], ["Ni", "4j", 0, 0.167, 0.5], ["Ge", "2c", 0.5, 0, 0.5]], "relaxed_in": "r²SCAN", "before_relaxation": {"source": "a guess, made by putting other elements into a known structure and scaling its cell", "space_group": "P2/m", "cell": {"a": 4.652, "b": 6.232, "c": 7.222, "beta": 107.76}, "sites": [["Sc", "2i", 0, 0.247, 0], ["Sc", "4o", 0.3108, 0.2486, 0.6601], ["Ni", "1d", 0.5, 0, 0], ["Ni", "2m", 0.1985, 0, 0.332], ["Ni", "2n", 0.2078, 0.5, 0.3219], ["Ge", "1e", 0.5, 0.5, 0]]}}, "values": {"formation_energy_eV_per_atom": -0.514, "energy_above_hull_meV_per_atom": 57, "cohesive_energy_eV_per_atom": 4.79, "band_gap_eV": 0.0, "states_at_fermi_level_per_eV_per_atom": 0.68, "unenhanced_sommerfeld_coefficient_mJ_per_K2_per_mol_of_atoms": 1.59, "density_g_per_cm3": 5.46, "volume_Å3_per_atom": 16.1, "magnetic_order": "none", "dimensions_of_bonding": 3, "is_polar": false, "nearest_neighbours_Å": {"Sc–Ni": 2.7, "Sc–Ge": 2.79}, "neighbours": {"Sc1": "6 Ni (2 at 2.70, 2 at 2.72 and 2 at 2.80 Å), 2 Ge at 2.79 Å and 6 Sc (1 at 3.07, 4 at 3.21 and 1 at 3.31 Å)", "Sc2": "7 Ni at 2.73 to 2.78 Å, 1 Ge at 2.81 Å and 6 Sc at 3.11 to 3.24 Å", "Ni1": "8 Sc (4 at 2.72 and 4 at 2.78 Å), 4 Ni at 3.16 Å and 2 Ge at 3.19 Å", "Ni2": "8 Sc (2 at 2.70, 2 at 2.73 and 4 at 2.74 Å) and 6 Ni (2 at 3.16, 2 at 3.19 and 2 at 3.22 Å)", "Ni3": "8 Sc (2 at 2.73, 4 at 2.77 and 2 at 2.80 Å), 4 Ni (2 at 3.17 and 2 at 3.19 Å) and 2 Ge at 3.18 Å", "Ge": "8 Sc (4 at 2.79 and 4 at 2.81 Å) and 6 Ni (4 at 3.18 and 2 at 3.19 Å)"}, "lowest_mixture_of_other_formulas": [{"formula": "ScNi", "space_group": "Pm-3m", "share_of_atoms": 0.611, "formation_energy_eV_per_atom": -0.466, "structure_is_from": "the Materials Project"}, {"formula": "Sc5Ge3", "space_group": "P6_3/mcm", "share_of_atoms": 0.222, "formation_energy_eV_per_atom": -0.919, "structure_is_from": "the Materials Project"}, {"formula": "ScNi2", "space_group": "Fd-3m", "share_of_atoms": 0.167, "formation_energy_eV_per_atom": -0.488, "structure_is_from": "the Materials Project"}], "energy_above_that_mixture_meV_per_atom": 57}, "notes_on_the_results": {"notes": ["DFT reaches this structure both by itself and after a learned potential has taken the relaxation's first steps. No distortion of lower symmetry was looked for, except any that an order of spins or orbitals brings, so the crystal may be unstable against one.", "The crystal's relaxation began in space group P2/m with 12 atoms in the primitive cell, and ended within 0.03 Å of the higher symmetry of space group Cmmm.", "Another structure of this formula, one from Alexandria in space group Immm, is level with the crystal, and has nearly the same volume."]}, "run_times": {"relaxation_and_ground_state": ["The learned potential PET-OMat, first guess at the structure, which DFT may not use (12 atoms): 15 s on 4 vCPUs (AMD EPYC).", "r²SCAN single point, 13 runs (12 atoms): from 13 s (200 k-points, light settings) to 47 s (162 k-points, spin-polarised, light settings) on 4 vCPUs (AMD EPYC), summing to 6.1 min.", "r²SCAN single point, 4 runs: from 8 s (12 atoms, 480 k-points) to 38 s (24 atoms, 96 k-points, spin-polarised, light settings) on 16 vCPUs (AMD EPYC), summing to 1.7 min.", "r²SCAN relaxation, 8 runs (12 atoms): from 10 s (72 k-points, 6 steps) to 78 s (192 k-points, spin-polarised, 8 steps) on 16 vCPUs (AMD EPYC), summing to 6.4 min.", "r²SCAN single point with band energies (12 atoms, 216 k-points, bands at 214 k-points): 13 s on 16 vCPUs (AMD EPYC).", "Together these used 2.6 vCPU-hours."]}}